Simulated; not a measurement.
{"guest": "As", "face": "Mo(321)", "about": "As in place of Mo, from the face inwards. That bears on whether it gathers at the face of a growing film of Mo, or is buried in it. The face was cut from the crystal with a = 3.15 Å. It has narrow (110) terraces, between close-packed steps.", "method": "Plane-wave PAW DFT in VASP 6.6.1, with its usual datasets at 450 eV. rev-vdW-DF2 made the structures, from the proposals of the learned potential PET-MAD. RPBE, BEEF-vdW and r²SCAN+rVV10 are single points on those, with all lengths scaled to each one's own lattice. The face is an ideal one, in a small cell with no other defect, and energies are electronic unless they say otherwise. The slab is Mo39, 9.9 Å thick with its lowest 12 atoms held, in a cell of 0.56 nm² by 23.6 Å. Its k-mesh is 3×3 for structures and 4×5 shifted for energies, which are extrapolated from a Gaussian smearing of 0.2 eV, and have a dipole correction. The slab's runs have no spin, and each state was tested for a magnet from one start in rev-vdW-DF2. Against rev-vdW-DF2's, lengths are +0.9% in RPBE, +0.6% in BEEF-vdW, +0.0% in r²SCAN+rVV10. The guest is counted from AsH3 less 3/2 H2, in the gas, and the atom that it replaces from solid Mo.", "search": "One Mo atom was replaced in each of 4 of its planes. At each site, PET-MAD relaxed 32 starts up to 1.5 Å off the site, and DFT the lowest one or two that stayed within 2.4 Å of it and left the other atoms on theirs. Any structure in which whole planes of the film had slid was set aside, even if lower, since these values are for the unfaulted film. The guest may be lower between the atoms, on top of the face, or where a neighbour has filled the site, none of which is sought here, and nor is any barrier.", "known_errors": ["Our check against measurements, mostly quoted ones, had only lone atoms in pure metals, with no halogen and only two on a lattice site. It added the interstitials' zero-point energies. For the deepest H's energy against the enthalpy of solution in the bulk, in 14 cases (H), rev-vdW-DF2 was off by a mean 0.11 eV (24% of their mean size), and by 21% in the changes between them, which met our mark. The first figure is 42% in RPBE, 52% in BEEF-vdW and 23% in r²SCAN+rVV10. For the face's state against the deepest, beside the enthalpy of segregation, in 15 cases (C, S, Si and H), rev-vdW-DF2 was off by a mean 0.29 eV (23% of their mean size), and by 56% in the changes between them, which missed our mark. The first figure is 25% in RPBE, 25% in BEEF-vdW and 30% in r²SCAN+rVV10. Those on a lattice site were off by 0.70 eV (50%) and 0.75 eV (79%), against measurements that we had marked beforehand as weak.", "In random samples, the differences between a case's states and tops moved by a mean 0.01 eV (1% of their mean size) and at most 0.10 eV, in 174 cases, with two more k-points each way in rev-vdW-DF2. Lone atoms' formation energies then moved by a mean 0.01 eV (1% of their mean size) and at most 0.14 eV, in 171 cases. The Bader charges' grid wasn't tested.", "Our DFT code, a second code with its own datasets, differed on the energies between states and tops by a mean 0.02 eV (1% of their mean size) and at most 0.14 eV, in 122 cases, and in r²SCAN+rVV10 by a mean 0.02 eV (1% of their mean size) and at most 0.15 eV, in 122 cases. It didn't repeat the formation energies.", "On lattice sites, a larger slab moved those differences in rev-vdW-DF2 by a mean 0.11 eV (13% of their mean size) and at most 0.53 eV, in 18 cases, and the formation energies by a mean 0.09 eV (5% of their mean size) and at most 0.59 eV, in 20 cases.", "Between the atoms, a larger slab moved those differences in rev-vdW-DF2 by a mean 0.08 eV (4% of their mean size) and at most 0.37 eV, in 9 cases, and the formation energies by a mean 0.05 eV (4% of their mean size) and at most 0.20 eV, in 9 cases.", "With three times the starts, on the same potential, 1 of 119 states and 1 of 15 tops were new or over 0.05 eV lower."], "sites": [{"site_under_the_outermost_atoms_Å": 0.0, "the_guest_lies": "in the site", "formation_energy_eV": {"rev-vdW-DF2": -3.28, "RPBE": -2.76, "BEEF-vdW": -3.13, "r²SCAN+rVV10": -3.4, "range": "0.64 eV, 20% of their mean size", "signs": "agree"}, "energy_over_that_at_4.0_Å_eV": {"rev-vdW-DF2": -2.92, "RPBE": -2.96, "BEEF-vdW": -2.94, "r²SCAN+rVV10": -3.25, "range": "0.33 eV, 11% of their mean size", "signs": "agree"}, "in_rev-vdW-DF2": {"move_off_the_site_Å": 0.21, "height_over_the_clean_face's_outermost_atoms_Å": 0.17, "nearest_neighbours_Å": {"Mo": [2.67, 2.71, 2.75, 2.76, 2.81, 3.01, 3.12, 3.21]}, "bader_charge_e": -0.71, "largest_move_of_a_film_atom_Å": 0.1, "it_and_its_neighbours_Å": "As 0.00 0.00 0.17; Mo -2.66 -0.05 -0.03; Mo -0.77 -0.51 -2.37; Mo 1.05 1.95 -1.45; Mo 2.75 -0.05 -0.05; Mo 1.02 -2.44 -0.78; Mo -1.69 1.90 -1.44; Mo -1.73 -2.43 -0.74; Mo 1.95 -0.49 -2.34"}}, {"site_under_the_outermost_atoms_Å": 0.7, "the_guest_lies": "in the site", "formation_energy_eV": {"rev-vdW-DF2": -2.38, "RPBE": -1.83, "BEEF-vdW": -2.22, "r²SCAN+rVV10": -2.35, "range": "0.55 eV, 25% of their mean size", "signs": "agree"}, "energy_over_that_at_4.0_Å_eV": {"rev-vdW-DF2": -2.02, "RPBE": -2.02, "BEEF-vdW": -2.03, "r²SCAN+rVV10": -2.2, "range": "0.18 eV, 9% of their mean size", "signs": "agree"}, "in_rev-vdW-DF2": {"move_off_the_site_Å": 0.32, "height_over_the_clean_face's_outermost_atoms_Å": -0.5, "nearest_neighbours_Å": {"Mo": [2.62, 2.72, 2.73, 2.79, 2.83, 2.94, 3.02]}, "bader_charge_e": -0.66, "largest_move_of_a_film_atom_Å": 0.09, "it_and_its_neighbours_Å": "As 0.00 0.00 -0.50; Mo 1.04 -2.21 -1.45; Mo -2.69 0.25 -0.76; Mo -0.85 2.55 -0.06; Mo -0.77 -0.27 -3.17; Mo 2.81 0.20 -0.77; Mo -1.72 -2.20 -1.42; Mo 1.04 2.17 -2.33"}}, {"site_under_the_outermost_atoms_Å": 2.3, "the_guest_lies": "in the site", "formation_energy_eV": {"rev-vdW-DF2": -0.24, "RPBE": 0.32, "BEEF-vdW": -0.08, "r²SCAN+rVV10": -0.03, "range": "0.56 eV, 334% of their mean size", "signs": "differ"}, "energy_over_that_at_4.0_Å_eV": {"rev-vdW-DF2": 0.12, "RPBE": 0.13, "BEEF-vdW": 0.11, "r²SCAN+rVV10": 0.13, "range": "0.02 eV, 16% of their mean size", "signs": "agree"}, "in_rev-vdW-DF2": {"move_off_the_site_Å": 0.07, "height_over_the_clean_face's_outermost_atoms_Å": -2.38, "nearest_neighbours_Å": {"Mo": [2.6, 2.71, 2.72, 2.74, 2.75, 2.76, 2.76, 2.78, 3.03, 3.07, 3.1, 3.12, 3.12, 3.17]}, "bader_charge_e": -0.57, "largest_move_of_a_film_atom_Å": 0.12, "it_and_its_neighbours_Å": "As 0.00 0.00 -2.38; Mo 0.96 0.47 -0.01; Mo 0.91 1.95 -4.02; Mo -0.95 -0.52 -4.87; Mo 2.73 -0.02 -2.35; Mo 0.90 -2.47 -3.18; Mo -1.04 -2.00 -0.79; Mo -0.98 2.41 -1.46; Mo -2.78 -0.02 -2.35; Mo -1.92 0.40 -0.06; Mo 1.73 -1.97 -0.79; Mo 1.79 -0.51 -4.86; Mo -1.84 1.93 -3.99; Mo 1.79 2.38 -1.42; Mo -1.84 -2.46 -3.16"}}, {"site_under_the_outermost_atoms_Å": 4.0, "the_guest_lies": "in the site", "formation_energy_eV": {"rev-vdW-DF2": -0.36, "RPBE": 0.19, "BEEF-vdW": -0.19, "r²SCAN+rVV10": -0.15, "range": "0.55 eV, 247% of their mean size", "signs": "differ"}, "in_rev-vdW-DF2": {"move_off_the_site_Å": 0.05, "height_over_the_clean_face's_outermost_atoms_Å": -4.05, "nearest_neighbours_Å": {"Mo": [2.71, 2.72, 2.73, 2.74, 2.75, 2.76, 2.76, 2.77, 3.14, 3.14, 3.14, 3.17, 3.2, 3.23]}, "bader_charge_e": -0.66, "largest_move_of_a_film_atom_Å": 0.05, "it_and_its_neighbours_Å": "As 0.00 0.00 -4.05; Mo 0.90 1.95 -5.70; Mo 0.90 -2.43 -4.86; Mo 0.87 0.48 -1.50; Mo -0.91 2.43 -3.15; Mo 2.75 0.00 -4.00; Mo -0.95 -0.50 -6.59; Mo -2.76 0.00 -4.01; Mo -0.92 -1.97 -2.33; Mo 1.79 -0.48 -6.58; Mo -1.85 1.93 -5.70; Mo -1.83 -2.42 -4.86; Mo 1.83 2.43 -3.16; Mo 1.83 -1.97 -2.32; Mo -1.88 0.48 -1.47"}}], "run_times": ["rev-vdW-DF2 single points on a crystal at several volumes in VASP (1 atoms): 353 s on 16 vCPUs (AMD EPYC).", "RPBE single points on a crystal at several volumes in VASP (1 atoms): 25 s on 16 vCPUs (AMD EPYC).", "BEEF-vdW single points on a crystal at several volumes in VASP (1 atoms): 420 s on 16 vCPUs (AMD EPYC).", "r²SCAN+rVV10 single points on a crystal at several volumes in VASP (1 atoms): 94 s on 16 vCPUs (AMD EPYC).", "a search with the learned potential PET-MAD, 5 runs (39 atoms): 26 to 47 s each on 16 vCPUs (AMD EPYC, Intel Xeon).", "rev-vdW-DF2 relaxation of a slab in VASP, with the learned potential PET-MAD choosing the steps, 6 runs (39 atoms): 684 to 1,146 s each on 16 vCPUs (AMD EPYC, Intel Xeon).", "rev-vdW-DF2 single point on a slab in VASP, with Bader's charges by critic2, 5 runs (39 atoms): 292 to 726 s each on 16 vCPUs (AMD EPYC, Intel Xeon).", "RPBE, BEEF-vdW and r²SCAN+rVV10 single points on a slab in VASP, 5 runs (39 atoms): 2,221 to 3,189 s each on 16 vCPUs (AMD EPYC, Intel Xeon).", "rev-vdW-DF2 test for spin in VASP, 5 runs (39 atoms): 854 to 1,566 s each on 16 vCPUs (AMD EPYC, Intel Xeon).", "rev-vdW-DF2 relaxation of a molecule, and its single points in four functionals, in VASP, 2 runs (2 to 4 atoms): 132 to 254 s each on 16 vCPUs (AMD EPYC)."]}